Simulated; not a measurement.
{"formula": "ScZr12Zn3", "space_group": "P4/mmm", "property": "plasma frequency and Fermi velocity", "method": {"name": "r²SCAN", "program": "The DFT code and BoltzTraP2 26.3.1", "known_error": "In our tests on 28 metals, its plasma frequencies missed the measured ones by 13% in the median and were mostly too high, most of all in the magnets Fe and FeSn, at 1.7 and 2.6 times the measured."}, "notes": ["BoltzTraP2 interpolated the bands from 408 irreducible k-points. The sums over the Fermi surface are at 300 K, without spin–orbit coupling. The plasma frequency is Drude's, unscreened. All electrons are taken to have one mean free path λ, which isn't calculated. Correlations that make electrons heavier are left out."], "structure": {"cell": {"a": 4.391, "c": 17.603}, "sites": [["Sc", "1a", 0, 0, 0], ["Zr", "1c", 0.5, 0.5, 0], ["Zr", "1d", 0.5, 0.5, 0.5], ["Zr", "2h", 0.5, 0.5, 0.2576], ["Zr", "4i", 0, 0.5, 0.1322], ["Zr", "4i", 0, 0.5, 0.378], ["Zn", "1b", 0, 0, 0.5], ["Zn", "2g", 0, 0, 0.2567]], "relaxed_in": "r²SCAN", "starting_structure": "a calculated one from the Alexandria database"}, "values": {"plasma_frequency_eV": 2.5, "rms_fermi_velocity_1e5_m_per_s": 2.25, "resistivity_times_mean_free_path_1e-16_ohm_m2": 19.8, "lowest_plasma_frequency_eV": 2.28, "highest_plasma_frequency_eV": 2.6, "resistivity_times_mean_free_path_along_best_axis_1e-16_ohm_m2": 17.6, "resistivity_times_mean_free_path_along_worst_axis_1e-16_ohm_m2": 26.4}, "ground_state": {"method": "r²SCAN", "program": "dft", "energy_above_hull_meV_per_atom": 61, "magnetic_order": "none"}, "notes_on_the_results": {"notes": ["The plasma frequency is 2.60 eV in the ab plane and 2.28 along c, with a root mean square of 2.50. On their own k-mesh, these sums have 1.00 states per eV and atom at the Fermi level.", "The resistivity times λ is 17.6 × 10⁻¹⁶ Ω m² in the ab plane and 26.4 along c, with a harmonic mean of 19.8."]}, "run_times": {"this_property": ["r²SCAN single point with band energies, 7 runs (16 atoms, 243 k-points): from 13 s (bands at 40 k-points) to 62 s (bands at 320 k-points) on 16 vCPUs (Intel Xeon), summing to 4.5 min.", "BoltzTraP2, band interpolation and Boltzmann transport, 4 runs (16 atoms): from 3 s (15 bands, 40 irreducible k-points) to 4 s (16 bands, 408 irreducible k-points) on 4 vCPUs (Intel Xeon), summing to 14 s.", "Together these used 72 vCPU-minutes."]}}